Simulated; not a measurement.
{"formula": "Sr2Pt6BAs", "space_group": "I4mm", "property": "plasma frequency and Fermi velocity", "method": {"name": "r²SCAN", "program": "The DFT code and BoltzTraP2 26.3.1", "known_error": "In our tests on 28 metals, its plasma frequencies missed the measured ones by 13% in the median and were mostly too high, most of all in the magnets Fe and FeSn, at 1.7 and 2.6 times the measured."}, "notes": ["BoltzTraP2 interpolated the bands from 301 irreducible k-points. The sums over the Fermi surface are at 300 K, without spin–orbit coupling. The plasma frequency is Drude's, unscreened. All electrons are taken to have one mean free path λ, which isn't calculated. Correlations that make electrons heavier are left out."], "structure": {"cell": {"a": 5.854, "c": 10.629}, "sites": [["Sr", "4b", 0, 0.5, 0], ["Pt", "2a", 0, 0, 0.051], ["Pt", "2a", 0, 0, 0.5743], ["Pt", "8c", 0.238, 0.238, 0.7531], ["B", "2a", 0, 0, 0.8559], ["As", "2a", 0, 0, 0.3548]], "relaxed_in": "r²SCAN", "starting_structure": "a calculated one from the Alexandria database"}, "values": {"plasma_frequency_eV": 3.58, "rms_fermi_velocity_1e5_m_per_s": 7.34, "resistivity_times_mean_free_path_1e-16_ohm_m2": 29.0, "lowest_plasma_frequency_eV": 3.3, "highest_plasma_frequency_eV": 4.08, "resistivity_times_mean_free_path_along_best_axis_1e-16_ohm_m2": 22.0, "resistivity_times_mean_free_path_along_worst_axis_1e-16_ohm_m2": 34.6}, "ground_state": {"method": "r²SCAN", "program": "dft", "energy_above_hull_meV_per_atom": 57, "magnetic_order": "none"}, "notes_on_the_results": {"notes": ["The plasma frequency is 3.30 eV in the ab plane and 4.08 along c, with a root mean square of 3.58. On their own k-mesh, these sums have 0.17 states per eV and atom at the Fermi level.", "The resistivity times λ is 34.6 × 10⁻¹⁶ Ω m² in the ab plane and 22.0 along c, with a harmonic mean of 29.0."]}, "run_times": {"this_property": ["r²SCAN single point with band energies (10 atoms, 245 k-points, bands at 50 k-points): 25 s on 4 vCPUs (AMD EPYC).", "r²SCAN single point with band energies, 4 runs (10 atoms, 245 k-points): from 15 s (bands at 114 k-points) to 37 s (bands at 320 k-points) on 16 vCPUs (AMD EPYC), summing to 1.8 min.", "BoltzTraP2, band interpolation and Boltzmann transport, 3 runs (10 atoms, 6 bands): from 6 s (50 irreducible k-points) to 7 s (114 irreducible k-points) on 4 vCPUs (Intel Xeon), summing to 19 s.", "Together these used 31 vCPU-minutes."]}}